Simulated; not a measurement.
{"formula": "Ca2GaRhO5", "space_group": "Cmc2_1", "property": "Raman spectrum", "method": {"name": "harmonic modes at Γ, from force constants, Born charges and Raman tensors by perturbation theory in r²SCAN, with Placzek's formula for a powder's areas at 532 nm and 300 K, off resonance", "program": "The DFT code, with our own scripts for the modes, their symmetries and their areas", "known_error": "In our tests on 40 insulators, half of 110 measured Raman lines were met within 1.4%, and nine in ten within 7%; the line of largest area was the one that is measured strongest in 8 of 10 crystals (whose spectra we took from memory), and no efficiency was set against a measured one."}, "notes": ["Strongest means of largest area. Widths aren't calculated, and a narrow line may stand taller.", "Only a few kinds of bond are examined in naming a mode's motion, so it may also stretch others.", "Polar modes are given at their transverse frequencies, with only the Raman area that is scattered within about 15 cm⁻¹ of those. Their longitudinal and oblique waves scatter at other frequencies, and are left out of the lines, the total and the shares.", "Stability away from Γ wasn't calculated.", "The remaining notes are on the crystal's structure and ground state.", "In our tests on compounds of Rh, Ir, Pd, Pt or Au with oxygen or a halogen, the gap in r²SCAN was typically 30 to 50% narrower than HSE06's, which may itself be too wide."], "caution": "Some of these results are doubtful; see the notes after them.", "values": {"lines_allowed_by_symmetry": 51, "strongest_line_cm-1": 608, "strongest_line_percent_of_area": 21, "strongest_line_efficiency_1e-9_per_cm_per_sr": 260, "total_efficiency_1e-9_per_cm_per_sr": 1200, "lines": [{"frequency_cm-1": 63, "symmetry": "A2", "area_percent_of_strongest": 7, "kinetic_energy_and_motion": "Rh 35%, O 28%, Ca 27%"}, {"frequency_cm-1": 74, "symmetry": "A1", "area_percent_of_strongest": 18, "kinetic_energy_and_motion": "Ga 41%, Rh 24%, Ca 17%"}, {"frequency_cm-1": 116, "symmetry": "A2", "area_percent_of_strongest": 2, "kinetic_energy_and_motion": "Ca 48%, Ga 21%, O 18%"}, {"frequency_cm-1": 116, "symmetry": "A1", "area_percent_of_strongest": 8, "kinetic_energy_and_motion": "Rh 35%, Ca 29%, O 20%"}, {"frequency_cm-1": 129, "symmetry": "B2", "area_percent_of_strongest": 1, "kinetic_energy_and_motion": "Rh 58%, O 21%, Ga 17%"}, {"frequency_cm-1": 131, "symmetry": "B1", "area_percent_of_strongest": 1, "kinetic_energy_and_motion": "Ca 49%, Rh 27%, O 24%"}, {"frequency_cm-1": 143, "symmetry": "A1", "area_percent_of_strongest": 4, "kinetic_energy_and_motion": "Ca 64%, O 24%"}, {"frequency_cm-1": 149, "symmetry": "B1", "area_percent_of_strongest": 2, "kinetic_energy_and_motion": "Ca 92%"}, {"frequency_cm-1": 149, "symmetry": "A2", "area_percent_of_strongest": 1, "kinetic_energy_and_motion": "Ca 88%"}, {"frequency_cm-1": 172, "symmetry": "B2", "area_percent_of_strongest": "<1", "kinetic_energy_and_motion": "Ca 50%, Ga 21%, Rh 16%"}, {"frequency_cm-1": 187, "symmetry": "B1", "area_percent_of_strongest": "<1", "kinetic_energy_and_motion": "Ga 62%, O 16%"}, {"frequency_cm-1": 191, "symmetry": "B2", "area_percent_of_strongest": 1, "kinetic_energy_and_motion": "Ga 49%, Ca 40%"}, {"frequency_cm-1": 193, "symmetry": "A2", "area_percent_of_strongest": 1, "kinetic_energy_and_motion": "Ga 56%, Rh 27%"}, {"frequency_cm-1": 195, "symmetry": "A1", "area_percent_of_strongest": 1, "kinetic_energy_and_motion": "Ca 50%, Ga 19%, Rh 17%"}, {"frequency_cm-1": 207, "symmetry": "B2", "area_percent_of_strongest": 1, "kinetic_energy_and_motion": "Ga 46%, Ca 30%, O 18%"}, {"frequency_cm-1": 221, "symmetry": "B2", "area_percent_of_strongest": 2, "kinetic_energy_and_motion": "Ca 61%, Rh 20%, O 16%"}, {"frequency_cm-1": 233, "symmetry": "A1", "area_percent_of_strongest": 1, "kinetic_energy_and_motion": "O 41%, Ga 28%, Ca 21%"}, {"frequency_cm-1": 236, "symmetry": "B2", "area_percent_of_strongest": 1, "kinetic_energy_and_motion": "Ca 76%"}, {"frequency_cm-1": 259, "symmetry": "A1", "area_percent_of_strongest": 13, "kinetic_energy_and_motion": "O 36%, Ga 25%, Ca 24%"}, {"frequency_cm-1": 267, "symmetry": "B1", "area_percent_of_strongest": 2, "kinetic_energy_and_motion": "O 91%"}, {"frequency_cm-1": 276, "symmetry": "A2", "area_percent_of_strongest": 1, "kinetic_energy_and_motion": "O 89%"}, {"frequency_cm-1": 294, "symmetry": "A1", "area_percent_of_strongest": 29, "kinetic_energy_and_motion": "Ca 64%, O 25%"}, {"frequency_cm-1": 303, "symmetry": "B2", "area_percent_of_strongest": 1, "kinetic_energy_and_motion": "Ca 50%, O 30%"}, {"frequency_cm-1": 304, "symmetry": "A1", "area_percent_of_strongest": 17, "kinetic_energy_and_motion": "Ca 67%, O 29%"}, {"frequency_cm-1": 309, "symmetry": "A2", "area_percent_of_strongest": "<1", "kinetic_energy_and_motion": "O 79%, Ca 20%"}, {"frequency_cm-1": 313, "symmetry": "B1", "area_percent_of_strongest": 3, "kinetic_energy_and_motion": "O 76%, Ca 23%"}, {"frequency_cm-1": 327, "symmetry": "B2", "area_percent_of_strongest": 1, "kinetic_energy_and_motion": "O 77%, Ca 18%"}, {"frequency_cm-1": 372, "symmetry": "B2", "area_percent_of_strongest": 9, "kinetic_energy_and_motion": "O 86%"}, {"frequency_cm-1": 375, "symmetry": "A1", "area_percent_of_strongest": 20, "kinetic_energy_and_motion": "O 60%, Ca 27%"}, {"frequency_cm-1": 404, "symmetry": "B2", "area_percent_of_strongest": "<1", "kinetic_energy_and_motion": "O 78%"}, {"frequency_cm-1": 411, "symmetry": "A1", "area_percent_of_strongest": 1, "kinetic_energy_and_motion": "O 91%; stretches Ga–O"}, {"frequency_cm-1": 435, "symmetry": "B2", "area_percent_of_strongest": 2, "kinetic_energy_and_motion": "O 88%"}, {"frequency_cm-1": 439, "symmetry": "B1", "area_percent_of_strongest": 2, "kinetic_energy_and_motion": "O 77%, Rh 23%"}, {"frequency_cm-1": 442, "symmetry": "A1", "area_percent_of_strongest": 8, "kinetic_energy_and_motion": "O 80%, Rh 16%"}, {"frequency_cm-1": 459, "symmetry": "A2", "area_percent_of_strongest": "<1", "kinetic_energy_and_motion": "O 81%, Rh 19%"}, {"frequency_cm-1": 474, "symmetry": "A2", "area_percent_of_strongest": "<1", "kinetic_energy_and_motion": "O 98%"}, {"frequency_cm-1": 476, "symmetry": "A1", "area_percent_of_strongest": 25, "kinetic_energy_and_motion": "O 80%"}, {"frequency_cm-1": 482, "symmetry": "A1", "area_percent_of_strongest": 7, "kinetic_energy_and_motion": "O 85%"}, {"frequency_cm-1": 484, "symmetry": "B1", "area_percent_of_strongest": 95, "kinetic_energy_and_motion": "O 99%"}, {"frequency_cm-1": 484, "symmetry": "B2", "area_percent_of_strongest": 13, "kinetic_energy_and_motion": "O 83%"}, {"frequency_cm-1": 501, "symmetry": "A1", "area_percent_of_strongest": 4, "kinetic_energy_and_motion": "O 91%"}, {"frequency_cm-1": 506, "symmetry": "B2", "area_percent_of_strongest": "<1", "kinetic_energy_and_motion": "O 91%"}, {"frequency_cm-1": 520, "symmetry": "A1", "area_percent_of_strongest": 25, "kinetic_energy_and_motion": "O 96%"}, {"frequency_cm-1": 521, "symmetry": "B2", "area_percent_of_strongest": "<1", "kinetic_energy_and_motion": "O 93%"}, {"frequency_cm-1": 551, "symmetry": "B2", "area_percent_of_strongest": 1, "kinetic_energy_and_motion": "O 82%"}, {"frequency_cm-1": 601, "symmetry": "A2", "area_percent_of_strongest": 4, "kinetic_energy_and_motion": "O 88%; stretches Ga–O"}, {"frequency_cm-1": 601, "symmetry": "B1", "area_percent_of_strongest": 14, "kinetic_energy_and_motion": "O 88%; stretches Ga–O"}, {"frequency_cm-1": 608, "symmetry": "B2", "area_percent_of_strongest": 6, "kinetic_energy_and_motion": "O 97%"}, {"frequency_cm-1": 608, "symmetry": "A1", "area_percent_of_strongest": 100, "kinetic_energy_and_motion": "O 97%"}, {"frequency_cm-1": 653, "symmetry": "A1", "area_percent_of_strongest": 7, "kinetic_energy_and_motion": "O 91%; stretches Ga–O"}, {"frequency_cm-1": 697, "symmetry": "B2", "area_percent_of_strongest": "<1", "kinetic_energy_and_motion": "O 84%; stretches Ga–O"}], "optical_modes_by_where_symmetry_allows_them": {"Raman": "9A2", "Raman and infrared": "17A1 + 8B1 + 17B2"}, "mean_electronic_permittivity": 4.95}, "structure": {"cell": {"a": 3.219, "b": 12.875, "c": 10.188}, "sites": [["Ca", "4a", 0, 0.0976, 0], ["Ca", "4a", 0, 0.1455, 0.3691], ["Ga", "4a", 0, 0.466, 0.2206], ["Rh", "4a", 0, 0.2193, 0.642], ["O", "4a", 0, 0.0616, 0.6294], ["O", "4a", 0, 0.2726, 0.011], ["O", "4a", 0, 0.3085, 0.2651], ["O", "4a", 0, 0.3823, 0.6697], ["O", "4a", 0, 0.4961, 0.8931]], "relaxed_in": "r²SCAN", "starting_structure": "a calculated one from the Alexandria database"}, "ground_state": {"method": "r²SCAN", "program": "dft", "energy_above_hull_meV_per_atom": 28, "magnetic_order": "none"}, "notes_on_the_results": {"notes": ["The line at 484 cm⁻¹ is 95% as strong as the strongest, so a small error could make them change places.", "In the vibration at 608 cm⁻¹, with the largest move of an atom taken as 0.1 Å, the first-order changes of length include −0.04 to +0.08 Å for Ga–O (1.82 to 2.08 Å long, and changing most at 2.02), −0.10 to −0.01 Å for Rh–O (2.03 to 2.12 Å long, and changing most at 2.03) and 0.00 to +0.09 Å for Ca–O (2.26 to 2.62 Å long, and changing most at 2.44).", "For the three strongest lines, the sites with at least 15% of the kinetic energy are: O1 (52%) and O4 (38%) in the A1 line at 608 cm⁻¹; O2 (58%) and O3 (41%) in the B1 line at 484 cm⁻¹; Ca2 (36%), Ca1 (28%) and O4 (16%) in the A1 line at 294 cm⁻¹. An element's sites are numbered in the structure's order.", "With a least direct gap of only 1.86 eV in r²SCAN, the Raman strengths are rough, and in our test a gap of 1.2 eV gave ZnO the wrong strongest line. They grow fast as a gap narrows, so any error in the gap shows in them, and a laser of 2.33 eV that is near the real gap, or above it, gives other strengths, by resonance."]}, "run_times": {"this_property": ["r²SCAN DFPT Γ-point phonons, permittivity and Born charges with their ground state (18 atoms, 96 k-points, further k-points of its own for the field's response): 91 s on 16 vCPUs (AMD EPYC).", "r²SCAN DFPT Raman tensors and χ⁽²⁾ with their ground state (18 atoms, 147 k-points, further k-points of its own for the field's response): 2.3 min on 16 vCPUs (Intel Xeon).", "Together these used 62 vCPU-minutes."]}}